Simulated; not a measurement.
{"formula": "Cs2(NH3)H2", "space_group": "Cm", "property": "spin–orbit splittings at the band edges", "method": {"name": "r²SCAN with spin–orbit coupling", "program": "dft", "known_error": "In our tests on 11 semiconductors with no atom heavier than tellurium, r²SCAN's split-off energies were typically 5% under the measured ones (in Carrier and Wei, arXiv:cond-mat/0403409), while its gaps are usually too narrow, and its spin splittings have had only one test against measurement (Sakano et al., arXiv:1205.3005)."}, "notes": ["The bands, and so the gap, were made self-consistent with spin–orbit coupling, with no atom moved.", "Coordinates of k are in the reciprocal axes of the conventional cell.", "The remaining notes are on the crystal's structure and ground state.", "The gap in r²SCAN is typically 20 to 30% too narrow, by our tests."], "values": {"r²SCAN_gap_without_the_coupling_eV": 3.29, "r²SCAN_gap_with_the_coupling_eV": 3.29, "valence_top_at": "zone-boundary point k = (1, 0, −0.5)", "conduction_bottom_at": "near k = (0, 0.33, 0)", "valence_spin_splitting_meV": 0, "valence_spin_splitting_coefficient_α_eV_Å": 0.05, "conduction_spin_splitting_meV": 11}, "structure": {"cell": {"a": 10.442, "b": 4.483, "c": 7.153, "beta": 96.34}, "sites": [["Cs", "2a", 0, 0, 0], ["Cs", "2a", 0.2964, 0, 0.3979], ["N", "2a", 0.555, 0, 0.6943], ["H", "2a", 0.0092, 0, 0.4407], ["H", "2a", 0.6345, 0, 0.7919], ["H", "2a", 0.7172, 0, 0.0789], ["H", "4b", 0.0562, 0.315, 0.6089]], "relaxed_in": "r²SCAN", "starting_structure": "a calculated one from the Alexandria database"}, "ground_state": {"method": "r²SCAN", "program": "dft", "energy_above_hull_meV_per_atom": 34, "magnetic_order": "none"}, "notes_on_the_results": {"notes": ["Without the coupling, neither edge is a threefold level that lies clear of the other bands, so no split-off energy is given.", "Spins at the valence edge: the band's two branches lie within 1 meV of each other. Near the zone-boundary point k = (1, 0, −0.5) they part by 2αk, with a linear coefficient α of 0.05 eV Å roughly along [1 0 −3], under 0.05 along [0 1 0], and next to nothing at right angles to both. The spins turn the opposite way to k as k goes round the point, in Dresselhaus's pattern. Their component along any one axis makes up at most 78% of their squared length, with each direction of k weighted by its splitting squared. Rashba's pattern makes up 9% of the spins' squared length, with the same weights.", "Spins at the conduction edge: the band's two branches lie 11 meV apart, with their spins along [3 0 −1]. The edge is a valley away from the k-points at which time reversal makes them meet, so it has no linear coefficient.", "The remaining notes are on the crystal's structure and ground state.", "The crystal's relaxation began in space group P1 with 8 atoms in the primitive cell, and ended within 0.03 Å of the higher symmetry of space group Cm."]}, "run_times": {"this_property": ["r²SCAN+SOC single point with band energies (8 atoms, 60 k-points, with a search for the band edges over many further k-points): 26 s on 16 vCPUs (Intel Xeon)."]}}